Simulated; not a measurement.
{"formula": "Ca5(BO3)3F", "space_group": "Cm", "property": "the gap in a hybrid whose exact exchange follows the crystal's screening at every distance", "method": {"name": "a range-separated dielectric-dependent hybrid, starting from the crystal as relaxed in r²SCAN", "program": "dft", "run_in": "DD-RSH-CAM", "in_general": "DD-RSH-CAM (Chen et al., 2018, Phys. Rev. Materials 2, 073803) has full exact exchange at short range, and at long range a share 1/ε∞, by r²SCAN. Elements beyond Ni bring spin–orbit coupling, except beside some lanthanides. Zero-point motion is omitted. On 37 semiconductors without O or Cu, at measured cells, its mean error was 0.16 eV, and plain HSE06's 0.22. Many oxides' gaps are 0.5 to 1 eV too wide. The DFT code gives the permittivity, the screening and the levels. Our own scripts fit the range, and find the band edges, taking levels between the k-mesh's points from a like hybrid of shorter range."}, "notes": ["The DFT code calculated the crystal as relaxed in r²SCAN, with no atom moved, and made its orbitals self-consistent in the dielectric-dependent hybrid DD-RSH-CAM. Here its share of exact exchange falls from 100% at short range to 35.9% at long range, and the rest is PBE's. The share is half way down when two electrons are 0.33 Å apart."], "structure": {"cell": {"a": 8.122, "b": 16.041, "c": 3.534, "beta": 100.77}, "sites": [["Ca", "2a", 0, 0, 0], ["Ca", "4b", 0.112, 0.3824, 0.2933], ["Ca", "4b", 0.235, 0.1783, 0.6357], ["B", "2a", 0.3542, 0, 0.6758], ["B", "4b", 0.4194, 0.304, 0.0495], ["O", "2a", 0.1822, 0, 0.5869], ["O", "4b", 0.0569, 0.1453, 0.06], ["O", "4b", 0.2639, 0.3272, 0.8476], ["O", "4b", 0.4321, 0.2282, 0.2368], ["O", "4b", 0.4413, 0.0742, 0.7212], ["F", "2a", 0.7952, 0, 0.3928]], "relaxed_in": "r²SCAN", "starting_structure": "a measured one from the Crystallography Open Database"}, "values": {"band_gap_by_DD-RSH-CAM_in_eV": 8.36, "excess_of_the_least_direct_gap_over_the_band_gap_by_DD-RSH-CAM_in_eV": 0, "electronic_permittivity_by_r²SCAN": 2.79, "inverse_range_of_the_screening_in_Å⁻¹": 1.43}, "notes_on_the_results": {"notes": ["The share at long range is the inverse of the electronic permittivity, which by perturbation theory in r²SCAN is 2.79, the mean of the principal values 2.69, 2.81 and 2.86.", "The inverse range, μ = 1.43 Å⁻¹, is fitted to the screening, as calculated at 954 wavevectors in the random-phase approximation on r²SCAN's bands.", "Band gap in DD-RSH-CAM, without spin–orbit coupling: 8.36 eV, direct, at Γ."]}, "run_times": {"this_calculation": ["r²SCAN DFPT permittivity and Born charges with their ground state (18 atoms, 48 k-points, further k-points of its own for the field's response): 16 s on 16 vCPUs (AMD EPYC).", "RPA@r²SCAN dielectric matrix at one q-point with its ground state (18 atoms, 3 k-points, 943 empty bands, 150 eV screening cutoff): 42 s on 16 vCPUs (AMD EPYC).", "DD-RSH-CAM single point (18 atoms, 24 k-points): 28 s on 16 vCPUs (AMD EPYC).", "DD-RSH-CAM's screened stand-in single point with band energies (18 atoms, 24 k-points, bands at 4 k-points): 72 s on 16 vCPUs (Intel Xeon).", "Together these used 42 vCPU-minutes."]}}